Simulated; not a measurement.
{"material": "amorphous Al₀.₈Hf₀.₂O₁.₆ on 4H-SiC", "family": "amorphous insulators on GaN and silicon carbide", "design": {"channel": "4H-SiC", "host": "Al", "guest": "Hf", "share": 0.2, "nitrogen": 0}, "what": "one periodic stack of amorphous Al₀.₈Hf₀.₂O₁.₆ and 4H-SiC(0001), with two interfaces", "formula": "Al32Hf8C120H24O76Si120", "method": "Quenched from the melt with the learned potential PET-MAD, and partly relaxed in r²SCAN with the channel's inner planes held. The barriers use this stack's line-up, HSE06 edges for the channel, and dielectric-dependent PBE0 edges for the vibrating glass. The channel is two mirrored halves, whose backs are capped with hydrogen and face each other across a gap.", "check_against_measurements": {"summary": "Barriers for holes were compared with 18 photoemission values from three groups, mostly of simple oxides on GaN. A change of insulator within one group's values was 0.63 eV off, against 1.03 eV for predicting no change, but among the metal oxides alone it was hardly better than predicting no change. Barriers for electrons failed the same check (1.6 eV off, no better than no change), and oxynitrides, the interface's own dipole and the other properties are unchecked.", "properties": {"barrier for holes": {"bar": "missed, with an error in a change of 0.63 eV, where 0.5 was allowed and predicting no change gives 1.03", "least_change_taken_as_resolved": "0.65 eV"}}, "failed": {"barrier for electrons": "an error in a change of 1.63 eV, against a bar of 0.50 and 1.60 for predicting no change"}}, "known_limit": "Against 12 measured cases on GaN and SiC, ten of this method's conduction edges were within about 0.8 eV, as often high as low. MgO's was about 3 eV too low, and that of an oxide of Al and Ti 1.5 eV too high. So a change in the barrier for electrons between insulators was no better than predicting none.", "caveats": ["By our own rule, a cell is partly crystallised if its cations' strongest Bragg peak is over half a perfect crystal's. Glassy ones have 0.15 to 0.4 of it, and some lie between.", "The hybrid's gaps of these glasses can miss those of real films by about 2 eV either way. Silica's is 9.9 eV against a measured 8.9 (Afanas'ev and Stesmans, 2000), and MgO's barriers on GaN are 2.3 eV for holes and 0.1 for electrons, against a measured 1.2 and 2.8 (Supardan and colleagues, 2019)."], "against_photoemission": "This very pair wasn't compared. In the check's Al₂O₃ on 4H-SiC, the insulator's conduction edge over the channel's valence edge is 0.82 eV below one group's measured value, and the barrier for holes is 0.71 eV above one group's measured value. This design may miss by another amount.", "quench_ps": 13.8, "partly_crystallised": false, "strongest_bragg_peak_of_the_cations": 0.267, "barriers_ev": {"electrons": 1.197, "holes": 2.741}, "r2scan_gap_at_one_k_point_ev": 2.768, "largest_force_left_ev_angstrom": 0.09, "structure_from_learned_potential": {"lattice_angstrom": [[9.228, 5.328, 0.0], [-9.228, 5.328, 0.0], [0.0, 0.0, 44.038]], "sites_fractional": [["Si", 0.0033, 0.5054, 0.6232], ["Si", 0.1648, 0.8329, 0.621], ["Si", 0.998, 0.0021, 0.6223], ["Si", 0.1677, 0.337, 0.6239], ["Si", 0.3365, 0.6719, 0.6228], ["Si", 0.3304, 0.1661, 0.6215], ["Si", 0.499, 0.5013, 0.6235], ["Si", 0.6632, 0.8352, 0.6197], ["Si", 0.4985, 0.0023, 0.6222], ["Si", 0.6725, 0.3369, 0.6249], ["Si", 0.8311, 0.6718, 0.6219], ["Si", 0.8348, 0.1738, 0.6237], ["C", 0.1691, 0.6691, 0.608], ["C", 0.3321, 0.001, 0.6077], ["C", 0.1656, 0.1702, 0.6081], ["C", 0.3341, 0.5027, 0.6093], ["C", 0.4984, 0.8371, 0.607], ["C", 0.502, 0.335, 0.6103], ["C", 0.6625, 0.6665, 0.6072], ["C", 0.8328, 0.0044, 0.6088], ["C", 0.6668, 0.17, 0.6091], ["C", 0.8346, 0.5036, 0.6092], ["C", 0.9995, 0.836, 0.6076], ["C", 0.0021, 0.3375, 0.6089], ["Si", 0.167, 0.6669, 0.5651], ["Si", 0.3331, 0.0, 0.5649], ["Si", 0.1663, 0.1674, 0.5653], ["Si", 0.3334, 0.5004, 0.5657], ["Si", 0.4992, 0.8339, 0.5646], ["Si", 0.5008, 0.3339, 0.5659], ["Si", 0.6654, 0.666, 0.5648], ["Si", 0.8336, 0.0013, 0.5654], ["Si", 0.6668, 0.1676, 0.5657], ["Si", 0.8334, 0.5002, 0.5658], ["Si", 0.9999, 0.8337, 0.565], ["Si", 0.0005, 0.334, 0.5657], ["C", 0.1667, 0.5, 0.5509], ["C", 0.3333, 0.8333, 0.5509], ["C", 0.1667, 1.0, 0.5509], ["C", 0.3333, 0.3333, 0.5509], ["C", 0.5, 0.6667, 0.5509], ["C", 0.5, 0.1667, 0.5509], ["C", 0.6667, 0.5, 0.5509], ["C", 0.8333, 0.8333, 0.5509], ["C", 0.6667, 1.0, 0.5509], ["C", 0.8333, 0.3333, 0.5509], ["C", 0.0, 0.6667, 0.5509], ["C", 0.0, 0.1667, 0.5509], ["Si", 0.1667, 0.5, 0.5079], ["Si", 0.3333, 0.8333, 0.5079], ["Si", 0.1667, 1.0, 0.5079], ["Si", 0.3333, 0.3333, 0.5079], ["Si", 0.5, 0.6667, 0.5079], ["Si", 0.5, 0.1667, 0.5079], ["Si", 0.6667, 0.5, 0.5079], ["Si", 0.8333, 0.8333, 0.5079], ["Si", 0.6667, 1.0, 0.5079], ["Si", 0.8333, 0.3333, 0.5079], ["Si", 0.0, 0.6667, 0.5079], ["Si", 0.0, 0.1667, 0.5079], ["C", 0.1667, 0.6667, 0.4936], ["C", 0.3333, 0.0, 0.4936], ["C", 0.1667, 0.1667, 0.4936], ["C", 0.3333, 0.5, 0.4936], ["C", 0.5, 0.8333, 0.4936], ["C", 0.5, 0.3333, 0.4936], ["C", 0.6667, 0.6667, 0.4936], ["C", 0.8333, 0.0, 0.4936], ["C", 0.6667, 0.1667, 0.4936], ["C", 0.8333, 0.5, 0.4936], ["C", 0.0, 0.8333, 0.4936], ["C", 0.0, 0.3333, 0.4936], ["Si", 0.1667, 0.6667, 0.4507], ["Si", 0.3333, 0.0, 0.4507], ["Si", 0.1667, 0.1667, 0.4507], ["Si", 0.3333, 0.5, 0.4507], ["Si", 0.5, 0.8333, 0.4507], ["Si", 0.5, 0.3333, 0.4507], ["Si", 0.6667, 0.6667, 0.4507], ["Si", 0.8333, 0.0, 0.4507], ["Si", 0.6667, 0.1667, 0.4507], ["Si", 0.8333, 0.5, 0.4507], ["Si", 0.0, 0.8333, 0.4507], ["Si", 0.0, 0.3333, 0.4507], ["C", 1.0, 0.5, 0.4366], ["C", 0.1667, 0.8333, 0.4366], ["C", 0.0, 0.0, 0.4366], ["C", 0.1667, 0.3333, 0.4366], ["C", 0.3333, 0.6667, 0.4366], ["C", 0.3333, 0.1667, 0.4366], ["C", 0.5, 0.5, 0.4366], ["C", 0.6667, 0.8333, 0.4366], ["C", 0.5, 1.0, 0.4366], ["C", 0.6667, 0.3333, 0.4366], ["C", 0.8333, 0.6667, 0.4366], ["C", 0.8333, 0.1667, 0.4366], ["Si", 1.0, 0.5, 0.3936], ["Si", 0.1667, 0.8333, 0.3936], ["Si", 0.0, 0.0, 0.3936], ["Si", 0.1667, 0.3333, 0.3936], ["Si", 0.3333, 0.6667, 0.3936], ["Si", 0.3333, 0.1667, 0.3936], ["Si", 0.5, 0.5, 0.3936], ["Si", 0.6667, 0.8333, 0.3936], ["Si", 0.5, 1.0, 0.3936], ["Si", 0.6667, 0.3333, 0.3936], ["Si", 0.8333, 0.6667, 0.3936], ["Si", 0.8333, 0.1667, 0.3936], ["C", 0.1667, 0.6667, 0.3793], ["C", 0.3333, 0.0, 0.3793], ["C", 0.1667, 0.1667, 0.3793], ["C", 0.3333, 0.5, 0.3793], ["C", 0.5, 0.8333, 0.3793], ["C", 0.5, 0.3333, 0.3793], ["C", 0.6667, 0.6667, 0.3793], ["C", 0.8333, 0.0, 0.3793], ["C", 0.6667, 0.1667, 0.3793], ["C", 0.8333, 0.5, 0.3793], ["C", 0.0, 0.8333, 0.3793], ["C", 0.0, 0.3333, 0.3793], ["H", 0.1667, 0.6667, 0.355], ["H", 0.3333, 0.0, 0.355], ["H", 0.1667, 0.1667, 0.355], ["H", 0.3333, 0.5, 0.355], ["H", 0.5, 0.8333, 0.355], ["H", 0.5, 0.3333, 0.355], ["H", 0.6667, 0.6667, 0.355], ["H", 0.8333, 0.0, 0.355], ["H", 0.6667, 0.1667, 0.355], ["H", 0.8333, 0.5, 0.355], ["H", 0.0, 0.8333, 0.355], ["H", 0.0, 0.3333, 0.355], ["Si", 0.002, 0.5045, 0.9971], ["Si", 0.1713, 0.8341, 0.0021], ["Si", 0.0051, 0.0017, 0.9993], ["Si", 0.1654, 0.3331, 1.0], ["Si", 0.333, 0.6643, 0.0034], ["Si", 0.3337, 0.1687, 0.9998], ["Si", 0.4977, 0.5017, 0.0011], ["Si", 0.6742, 0.8353, 0.9938], ["Si", 0.4971, 0.9969, 0.0016], ["Si", 0.665, 0.3335, 0.002], ["Si", 0.8367, 0.6677, 0.0], ["Si", 0.8337, 0.1681, 0.9993], ["C", 0.167, 0.6663, 0.0151], ["C", 0.3348, 0.0024, 0.0149], ["C", 0.1679, 0.1681, 0.0141], ["C", 0.3327, 0.4989, 0.0157], ["C", 0.5048, 0.8333, 0.013], ["C", 0.5001, 0.3361, 0.0149], ["C", 0.6677, 0.669, 0.0123], ["C", 0.835, 0.0001, 0.012], ["C", 0.6645, 0.165, 0.0146], ["C", 0.834, 0.4993, 0.0136], ["C", 0.0034, 0.8343, 0.015], ["C", 0.9994, 0.336, 0.0131], ["Si", 0.1659, 0.666, 0.0577], ["Si", 0.3335, 0.0006, 0.0577], ["Si", 0.1665, 0.1667, 0.057], ["Si", 0.3331, 0.4994, 0.058], ["Si", 0.5023, 0.8337, 0.0568], ["Si", 0.4999, 0.334, 0.0576], ["Si", 0.6671, 0.6681, 0.0563], ["Si", 0.8332, 0.9993, 0.056], ["Si", 0.6663, 0.1663, 0.0575], ["Si", 0.8339, 0.5, 0.0569], ["Si", 0.0005, 0.8337, 0.0574], ["Si", 0.9997, 0.3339, 0.0565], ["C", 0.1667, 0.5, 0.0713], ["C", 0.3333, 0.8333, 0.0713], ["C", 0.1667, 1.0, 0.0713], ["C", 0.3333, 0.3333, 0.0713], ["C", 0.5, 0.6667, 0.0713], ["C", 0.5, 0.1667, 0.0713], ["C", 0.6667, 0.5, 0.0713], ["C", 0.8333, 0.8333, 0.0713], ["C", 0.6667, 1.0, 0.0713], ["C", 0.8333, 0.3333, 0.0713], ["C", 0.0, 0.6667, 0.0713], ["C", 0.0, 0.1667, 0.0713], ["Si", 0.1667, 0.5, 0.1143], ["Si", 0.3333, 0.8333, 0.1143], ["Si", 0.1667, 1.0, 0.1143], ["Si", 0.3333, 0.3333, 0.1143], ["Si", 0.5, 0.6667, 0.1143], ["Si", 0.5, 0.1667, 0.1143], ["Si", 0.6667, 0.5, 0.1143], ["Si", 0.8333, 0.8333, 0.1143], ["Si", 0.6667, 1.0, 0.1143], ["Si", 0.8333, 0.3333, 0.1143], ["Si", 0.0, 0.6667, 0.1143], ["Si", 0.0, 0.1667, 0.1143], ["C", 0.1667, 0.6667, 0.1287], ["C", 0.3333, 0.0, 0.1287], ["C", 0.1667, 0.1667, 0.1287], ["C", 0.3333, 0.5, 0.1287], ["C", 0.5, 0.8333, 0.1287], ["C", 0.5, 0.3333, 0.1287], ["C", 0.6667, 0.6667, 0.1287], ["C", 0.8333, 0.0, 0.1287], ["C", 0.6667, 0.1667, 0.1287], ["C", 0.8333, 0.5, 0.1287], ["C", 0.0, 0.8333, 0.1287], ["C", 0.0, 0.3333, 0.1287], ["Si", 0.1667, 0.6667, 0.1715], ["Si", 0.3333, 0.0, 0.1715], ["Si", 0.1667, 0.1667, 0.1715], ["Si", 0.3333, 0.5, 0.1715], ["Si", 0.5, 0.8333, 0.1715], ["Si", 0.5, 0.3333, 0.1715], ["Si", 0.6667, 0.6667, 0.1715], ["Si", 0.8333, 0.0, 0.1715], ["Si", 0.6667, 0.1667, 0.1715], ["Si", 0.8333, 0.5, 0.1715], ["Si", 0.0, 0.8333, 0.1715], ["Si", 0.0, 0.3333, 0.1715], ["C", 1.0, 0.5, 0.1857], ["C", 0.1667, 0.8333, 0.1857], ["C", 0.0, 0.0, 0.1857], ["C", 0.1667, 0.3333, 0.1857], ["C", 0.3333, 0.6667, 0.1857], ["C", 0.3333, 0.1667, 0.1857], ["C", 0.5, 0.5, 0.1857], ["C", 0.6667, 0.8333, 0.1857], ["C", 0.5, 1.0, 0.1857], ["C", 0.6667, 0.3333, 0.1857], ["C", 0.8333, 0.6667, 0.1857], ["C", 0.8333, 0.1667, 0.1857], ["Si", 1.0, 0.5, 0.2287], ["Si", 0.1667, 0.8333, 0.2287], ["Si", 0.0, 0.0, 0.2287], ["Si", 0.1667, 0.3333, 0.2287], ["Si", 0.3333, 0.6667, 0.2287], ["Si", 0.3333, 0.1667, 0.2287], ["Si", 0.5, 0.5, 0.2287], ["Si", 0.6667, 0.8333, 0.2287], ["Si", 0.5, 1.0, 0.2287], ["Si", 0.6667, 0.3333, 0.2287], ["Si", 0.8333, 0.6667, 0.2287], ["Si", 0.8333, 0.1667, 0.2287], ["C", 0.1667, 0.6667, 0.243], ["C", 0.3333, 0.0, 0.243], ["C", 0.1667, 0.1667, 0.243], ["C", 0.3333, 0.5, 0.243], ["C", 0.5, 0.8333, 0.243], ["C", 0.5, 0.3333, 0.243], ["C", 0.6667, 0.6667, 0.243], ["C", 0.8333, 0.0, 0.243], ["C", 0.6667, 0.1667, 0.243], ["C", 0.8333, 0.5, 0.243], ["C", 0.0, 0.8333, 0.243], ["C", 0.0, 0.3333, 0.243], ["H", 0.1667, 0.6667, 0.2673], ["H", 0.3333, 0.0, 0.2673], ["H", 0.1667, 0.1667, 0.2673], ["H", 0.3333, 0.5, 0.2673], ["H", 0.5, 0.8333, 0.2673], ["H", 0.5, 0.3333, 0.2673], ["H", 0.6667, 0.6667, 0.2673], ["H", 0.8333, 0.0, 0.2673], ["H", 0.6667, 0.1667, 0.2673], ["H", 0.8333, 0.5, 0.2673], ["H", 0.0, 0.8333, 0.2673], ["H", 0.0, 0.3333, 0.2673], ["O", 0.6472, 0.2466, 0.7947], ["Al", 0.0768, 0.2939, 0.6964], ["Al", 0.7658, 0.7566, 0.858], ["Hf", 0.7638, 0.4276, 0.7681], ["Al", 0.6694, 0.6834, 0.678], ["O", 0.494, 0.9922, 0.6596], ["O", 0.1035, 0.4211, 0.8272], ["O", 0.0933, 0.172, 0.8503], ["O", 0.4224, 0.8857, 0.8715], ["O", 0.0426, 0.6823, 0.7214], ["O", 0.18, 0.3443, 0.6615], ["Al", 0.6646, 0.4112, 0.6967], ["O", 0.5227, 0.3719, 0.9103], ["O", 0.1973, 0.9907, 0.8693], ["Hf", 0.8753, 0.0767, 0.8559], ["Al", 0.251, 0.1646, 0.8504], ["Al", 0.5657, 0.0684, 0.7785], ["O", 0.4807, 0.2797, 0.7024], ["O", 0.1809, 0.6535, 0.7699], ["Hf", 0.7673, 0.967, 0.7328], ["O", 0.2841, 0.201, 0.7626], ["O", 0.4749, 0.7912, 0.9199], ["O", 0.6193, 0.7766, 0.7084], ["O", 0.3053, 0.6057, 0.8559], ["O", 0.6722, 0.9899, 0.7719], ["Al", 0.6069, 0.617, 0.7382], ["O", 0.503, 0.5045, 0.6625], ["O", 0.1771, 0.3492, 0.9636], ["O", 0.2896, 0.5068, 0.9074], ["O", 0.4603, 0.0908, 0.75], ["O", 0.3476, 0.6899, 0.6603], ["Hf", 0.3233, 0.943, 0.8402], ["O", 0.4229, 0.4861, 0.7243], ["Al", 0.0232, 0.8535, 0.8795], ["O", 0.474, 0.7267, 0.8039], ["O", 0.6987, 0.9728, 0.8871], ["O", 0.9449, 0.3821, 0.7696], ["O", 0.8956, 0.9108, 0.8805], ["O", 0.6329, 0.0444, 0.7076], ["O", 0.6642, 0.1801, 0.9111], ["Al", 0.5905, 0.06, 0.8781], ["O", 0.474, 0.4864, 0.9628], ["Hf", 0.4326, 0.0569, 0.7054], ["Al", 0.3472, 0.7029, 0.89], ["Al", 0.6524, 0.827, 0.9146], ["O", 0.8563, 0.4391, 0.8207], ["O", 0.1564, 0.7297, 0.8272], ["O", 0.809, 0.1693, 0.9629], ["Al", 0.3161, 0.0643, 0.7797], ["O", 0.9082, 0.1917, 0.7154], ["O", 0.8596, 0.683, 0.9638], ["Hf", 0.1605, 0.6629, 0.6906], ["Al", 0.0305, 0.6082, 0.9241], ["O", 0.2578, 0.4571, 0.7745], ["O", 0.2196, 0.0021, 0.7094], ["Al", 0.1525, 0.9919, 0.6731], ["O", 0.6907, 0.3385, 0.6626], ["O", 0.0196, 0.9911, 0.9627], ["O", 0.4903, 0.9909, 0.9625], ["O", 0.3613, 0.8347, 0.7062], ["Al", 0.654, 0.8345, 0.795], ["Hf", 0.2698, 0.6189, 0.8096], ["Al", 0.0151, 0.8364, 0.9501], ["Al", 0.8422, 0.301, 0.8937], ["O", 0.6975, 0.7707, 0.7621], ["O", 0.917, 0.637, 0.7818], ["O", 0.5043, 0.1368, 0.8536], ["O", 0.1603, 0.8361, 0.6591], ["O", 0.8441, 0.1943, 0.6604], ["O", 0.6427, 0.8208, 0.6568], ["O", 0.6417, 0.313, 0.9639], ["Al", 0.5356, 0.4606, 0.8776], ["O", 0.2181, 0.7155, 0.9146], ["O", 0.312, 0.148, 0.6586], ["O", 0.2943, 0.1058, 0.8176], ["O", 0.5818, 0.4653, 0.7651], ["O", 0.9553, 0.9865, 0.7359], ["O", 0.6383, 0.4459, 0.8487], ["Al", 0.6637, 0.3017, 0.8375], ["O", 0.6837, 0.8344, 0.9564], ["O", 0.7001, 0.5838, 0.7086], ["O", 0.1514, 0.9266, 0.7651], ["O", 0.1919, 0.2322, 0.7104], ["Al", 0.4951, 0.3367, 0.947], ["O", 0.9788, 0.2553, 0.8881], ["Al", 0.3672, 0.355, 0.6922], ["O", 0.7558, 0.2165, 0.8586], ["Al", 0.5077, 0.8446, 0.6817], ["O", 0.4053, 0.9616, 0.7985], ["O", 0.7513, 0.8618, 0.8291], ["O", 0.9142, 0.7226, 0.85], ["Al", 0.0797, 0.7417, 0.7588], ["O", 0.01, 0.7684, 0.914], ["Al", 0.1431, 0.0719, 0.7371], ["Al", 0.316, 0.4985, 0.946], ["O", 0.0205, 0.5235, 0.6599], ["O", 0.8126, 0.6829, 0.658], ["Al", 0.3462, 0.8118, 0.9441], ["O", 0.1822, 0.8356, 0.9641], ["O", 0.6259, 0.666, 0.8857], ["O", 0.0055, 0.0004, 0.6594], ["O", 0.8673, 0.1463, 0.8149], ["Al", 0.7789, 0.2195, 0.6957], ["Al", 0.3731, 0.3897, 0.7597], ["Al", 0.6518, 0.1578, 0.9495], ["O", 0.3498, 0.3491, 0.863], ["Al", 0.1239, 0.4792, 0.7533], ["O", 0.3287, 0.6571, 0.9657], ["Al", 0.9612, 0.6333, 0.8223], ["Al", 0.9355, 0.3271, 0.8085], ["O", 0.0105, 0.527, 0.9606], ["Hf", 0.1787, 0.3871, 0.8686], ["O", 0.1331, 0.4728, 0.7133], ["O", 0.3511, 0.1821, 0.9632], ["O", 0.7537, 0.3499, 0.7222], ["O", 0.927, 0.4816, 0.8981]]}, "structure_after_r2scan": {"lattice_angstrom": [[9.228, 5.328, 0.0], [-9.228, 5.328, 0.0], [0.0, 0.0, 44.038]], "sites_fractional": [["Si", 0.0019, 0.5034, 0.6227], ["Si", 0.165, 0.8313, 0.6212], ["Si", 0.9988, 1.0, 0.6223], ["Si", 0.165, 0.3334, 0.6235], ["Si", 0.3355, 0.6688, 0.6223], ["Si", 0.3308, 0.1678, 0.6212], ["Si", 0.4981, 0.4977, 0.623], ["Si", 0.663, 0.832, 0.6204], ["Si", 0.499, 0.0008, 0.6227], ["Si", 0.6716, 0.3367, 0.6233], ["Si", 0.8319, 0.6702, 0.6216], ["Si", 0.8331, 0.1715, 0.6239], ["C", 0.1688, 0.6678, 0.6078], ["C", 0.3327, 0.0009, 0.6083], ["C", 0.1648, 0.1683, 0.6076], ["C", 0.3329, 0.4998, 0.6092], ["C", 0.499, 0.8356, 0.6073], ["C", 0.501, 0.3335, 0.6091], ["C", 0.6624, 0.6647, 0.6073], ["C", 0.8322, 0.0019, 0.6094], ["C", 0.6659, 0.1677, 0.6089], ["C", 0.835, 0.5032, 0.6083], ["C", 0.9999, 0.8343, 0.6074], ["C", 0.0, 0.3349, 0.6088], ["Si", 0.167, 0.6667, 0.5651], ["Si", 0.3333, 0.0001, 0.5652], ["Si", 0.166, 0.167, 0.5651], ["Si", 0.3332, 0.4998, 0.5656], ["Si", 0.4995, 0.8338, 0.5649], ["Si", 0.5004, 0.3335, 0.5655], ["Si", 0.6653, 0.6656, 0.5649], ["Si", 0.8334, 0.0008, 0.5656], ["Si", 0.6666, 0.1668, 0.5657], ["Si", 0.8338, 0.5004, 0.5655], ["Si", 0.0, 0.8334, 0.565], ["Si", 1.0, 0.3334, 0.5657], ["C", 0.1667, 0.5, 0.5509], ["C", 0.3333, 0.8333, 0.5509], ["C", 0.1667, 1.0, 0.5509], ["C", 0.3333, 0.3333, 0.5509], ["C", 0.5, 0.6667, 0.5509], ["C", 0.5, 0.1667, 0.5509], ["C", 0.6667, 0.5, 0.5509], ["C", 0.8333, 0.8333, 0.5509], ["C", 0.6667, 1.0, 0.5509], ["C", 0.8333, 0.3333, 0.5509], ["C", 0.0, 0.6667, 0.5509], ["C", 0.0, 0.1667, 0.5509], ["Si", 0.1667, 0.5, 0.5079], ["Si", 0.3333, 0.8333, 0.5079], ["Si", 0.1667, 1.0, 0.5079], ["Si", 0.3333, 0.3333, 0.5079], ["Si", 0.5, 0.6667, 0.5079], ["Si", 0.5, 0.1667, 0.5079], ["Si", 0.6667, 0.5, 0.5079], ["Si", 0.8333, 0.8333, 0.5079], ["Si", 0.6667, 1.0, 0.5079], ["Si", 0.8333, 0.3333, 0.5079], ["Si", 0.0, 0.6667, 0.5079], ["Si", 0.0, 0.1667, 0.5079], ["C", 0.1667, 0.6667, 0.4936], ["C", 0.3333, 0.0, 0.4936], ["C", 0.1667, 0.1667, 0.4936], ["C", 0.3333, 0.5, 0.4936], ["C", 0.5, 0.8333, 0.4936], ["C", 0.5, 0.3333, 0.4936], ["C", 0.6667, 0.6667, 0.4936], ["C", 0.8333, 0.0, 0.4936], ["C", 0.6667, 0.1667, 0.4936], ["C", 0.8333, 0.5, 0.4936], ["C", 0.0, 0.8333, 0.4936], ["C", 0.0, 0.3333, 0.4936], ["Si", 0.1667, 0.6667, 0.4507], ["Si", 0.3333, 0.0, 0.4507], ["Si", 0.1667, 0.1667, 0.4507], ["Si", 0.3333, 0.5, 0.4507], ["Si", 0.5, 0.8333, 0.4507], ["Si", 0.5, 0.3333, 0.4507], ["Si", 0.6667, 0.6667, 0.4507], ["Si", 0.8333, 0.0, 0.4507], ["Si", 0.6667, 0.1667, 0.4507], ["Si", 0.8333, 0.5, 0.4507], ["Si", 0.0, 0.8333, 0.4507], ["Si", 0.0, 0.3333, 0.4507], ["C", 1.0, 0.5, 0.4366], ["C", 0.1667, 0.8333, 0.4366], ["C", 0.0, 0.0, 0.4366], ["C", 0.1667, 0.3333, 0.4366], ["C", 0.3333, 0.6667, 0.4366], ["C", 0.3333, 0.1667, 0.4366], ["C", 0.5, 0.5, 0.4366], ["C", 0.6667, 0.8333, 0.4366], ["C", 0.5, 1.0, 0.4366], ["C", 0.6667, 0.3333, 0.4366], ["C", 0.8333, 0.6667, 0.4366], ["C", 0.8333, 0.1667, 0.4366], ["Si", 1.0, 0.5, 0.3936], ["Si", 0.1667, 0.8333, 0.3936], ["Si", 0.0, 0.0, 0.3936], ["Si", 0.1667, 0.3333, 0.3936], ["Si", 0.3333, 0.6667, 0.3936], ["Si", 0.3333, 0.1667, 0.3936], ["Si", 0.5, 0.5, 0.3936], ["Si", 0.6667, 0.8333, 0.3936], ["Si", 0.5, 1.0, 0.3936], ["Si", 0.6667, 0.3333, 0.3936], ["Si", 0.8333, 0.6667, 0.3936], ["Si", 0.8333, 0.1667, 0.3936], ["C", 0.1667, 0.6667, 0.3793], ["C", 0.3333, 0.0, 0.3793], ["C", 0.1667, 0.1667, 0.3793], ["C", 0.3333, 0.5, 0.3793], ["C", 0.5, 0.8333, 0.3793], ["C", 0.5, 0.3333, 0.3793], ["C", 0.6667, 0.6667, 0.3793], ["C", 0.8333, 0.0, 0.3793], ["C", 0.6667, 0.1667, 0.3793], ["C", 0.8333, 0.5, 0.3793], ["C", 0.0, 0.8333, 0.3793], ["C", 0.0, 0.3333, 0.3793], ["H", 0.1667, 0.6667, 0.355], ["H", 0.3333, 0.0, 0.355], ["H", 0.1667, 0.1667, 0.355], ["H", 0.3333, 0.5, 0.355], ["H", 0.5, 0.8333, 0.355], ["H", 0.5, 0.3333, 0.355], ["H", 0.6667, 0.6667, 0.355], ["H", 0.8333, 0.0, 0.355], ["H", 0.6667, 0.1667, 0.355], ["H", 0.8333, 0.5, 0.355], ["H", 0.0, 0.8333, 0.355], ["H", 0.0, 0.3333, 0.355], ["Si", 0.0009, 0.5015, 0.9974], ["Si", 0.1707, 0.8316, 0.0019], ["Si", 0.0041, 0.9989, 0.9989], ["Si", 0.1643, 0.3304, 1.0], ["Si", 0.3318, 0.6613, 0.0034], ["Si", 0.3322, 0.1657, 0.9998], ["Si", 0.4972, 0.4989, 0.0012], ["Si", 0.6729, 0.8323, 0.9942], ["Si", 0.4954, 0.9936, 0.0014], ["Si", 0.6642, 0.3306, 0.0018], ["Si", 0.8352, 0.6649, 1.0], ["Si", 0.8331, 0.1657, 0.9992], ["C", 0.1663, 0.6641, 0.0151], ["C", 0.3338, 0.9999, 0.0148], ["C", 0.1665, 0.1654, 0.0141], ["C", 0.3321, 0.4965, 0.0157], ["C", 0.5034, 0.8307, 0.013], ["C", 0.4994, 0.3336, 0.0148], ["C", 0.6668, 0.6663, 0.0124], ["C", 0.8346, 0.9982, 0.0119], ["C", 0.6636, 0.1625, 0.0144], ["C", 0.8329, 0.4969, 0.0136], ["C", 0.0024, 0.8318, 0.0148], ["C", 0.9986, 0.3334, 0.0131], ["Si", 0.1656, 0.6656, 0.0576], ["Si", 0.3332, 0.0002, 0.0575], ["Si", 0.1662, 0.1662, 0.0569], ["Si", 0.333, 0.499, 0.0579], ["Si", 0.5019, 0.8332, 0.0568], ["Si", 0.4998, 0.3337, 0.0575], ["Si", 0.6667, 0.6673, 0.0563], ["Si", 0.8333, 0.9991, 0.0559], ["Si", 0.666, 0.1657, 0.0573], ["Si", 0.8336, 0.4994, 0.0568], ["Si", 0.0006, 0.8333, 0.0572], ["Si", 0.9996, 0.3335, 0.0564], ["C", 0.1667, 0.5, 0.0713], ["C", 0.3333, 0.8333, 0.0713], ["C", 0.1667, 1.0, 0.0713], ["C", 0.3333, 0.3333, 0.0713], ["C", 0.5, 0.6667, 0.0713], ["C", 0.5, 0.1667, 0.0713], ["C", 0.6667, 0.5, 0.0713], ["C", 0.8333, 0.8333, 0.0713], ["C", 0.6667, 1.0, 0.0713], ["C", 0.8333, 0.3333, 0.0713], ["C", 0.0, 0.6667, 0.0713], ["C", 0.0, 0.1667, 0.0713], ["Si", 0.1667, 0.5, 0.1143], ["Si", 0.3333, 0.8333, 0.1143], ["Si", 0.1667, 1.0, 0.1143], ["Si", 0.3333, 0.3333, 0.1143], ["Si", 0.5, 0.6667, 0.1143], ["Si", 0.5, 0.1667, 0.1143], ["Si", 0.6667, 0.5, 0.1143], ["Si", 0.8333, 0.8333, 0.1143], ["Si", 0.6667, 1.0, 0.1143], ["Si", 0.8333, 0.3333, 0.1143], ["Si", 0.0, 0.6667, 0.1143], ["Si", 0.0, 0.1667, 0.1143], ["C", 0.1667, 0.6667, 0.1287], ["C", 0.3333, 0.0, 0.1287], ["C", 0.1667, 0.1667, 0.1287], ["C", 0.3333, 0.5, 0.1287], ["C", 0.5, 0.8333, 0.1287], ["C", 0.5, 0.3333, 0.1287], ["C", 0.6667, 0.6667, 0.1287], ["C", 0.8333, 0.0, 0.1287], ["C", 0.6667, 0.1667, 0.1287], ["C", 0.8333, 0.5, 0.1287], ["C", 0.0, 0.8333, 0.1287], ["C", 0.0, 0.3333, 0.1287], ["Si", 0.1667, 0.6667, 0.1715], ["Si", 0.3333, 0.0, 0.1715], ["Si", 0.1667, 0.1667, 0.1715], ["Si", 0.3333, 0.5, 0.1715], ["Si", 0.5, 0.8333, 0.1715], ["Si", 0.5, 0.3333, 0.1715], ["Si", 0.6667, 0.6667, 0.1715], ["Si", 0.8333, 0.0, 0.1715], ["Si", 0.6667, 0.1667, 0.1715], ["Si", 0.8333, 0.5, 0.1715], ["Si", 0.0, 0.8333, 0.1715], ["Si", 0.0, 0.3333, 0.1715], ["C", 1.0, 0.5, 0.1857], ["C", 0.1667, 0.8333, 0.1857], ["C", 0.0, 0.0, 0.1857], ["C", 0.1667, 0.3333, 0.1857], ["C", 0.3333, 0.6667, 0.1857], ["C", 0.3333, 0.1667, 0.1857], ["C", 0.5, 0.5, 0.1857], ["C", 0.6667, 0.8333, 0.1857], ["C", 0.5, 1.0, 0.1857], ["C", 0.6667, 0.3333, 0.1857], ["C", 0.8333, 0.6667, 0.1857], ["C", 0.8333, 0.1667, 0.1857], ["Si", 1.0, 0.5, 0.2287], ["Si", 0.1667, 0.8333, 0.2287], ["Si", 0.0, 0.0, 0.2287], ["Si", 0.1667, 0.3333, 0.2287], ["Si", 0.3333, 0.6667, 0.2287], ["Si", 0.3333, 0.1667, 0.2287], ["Si", 0.5, 0.5, 0.2287], ["Si", 0.6667, 0.8333, 0.2287], ["Si", 0.5, 1.0, 0.2287], ["Si", 0.6667, 0.3333, 0.2287], ["Si", 0.8333, 0.6667, 0.2287], ["Si", 0.8333, 0.1667, 0.2287], ["C", 0.1667, 0.6667, 0.243], ["C", 0.3333, 0.0, 0.243], ["C", 0.1667, 0.1667, 0.243], ["C", 0.3333, 0.5, 0.243], ["C", 0.5, 0.8333, 0.243], ["C", 0.5, 0.3333, 0.243], ["C", 0.6667, 0.6667, 0.243], ["C", 0.8333, 0.0, 0.243], ["C", 0.6667, 0.1667, 0.243], ["C", 0.8333, 0.5, 0.243], ["C", 0.0, 0.8333, 0.243], ["C", 0.0, 0.3333, 0.243], ["H", 0.1667, 0.6667, 0.2673], ["H", 0.3333, 0.0, 0.2673], ["H", 0.1667, 0.1667, 0.2673], ["H", 0.3333, 0.5, 0.2673], ["H", 0.5, 0.8333, 0.2673], ["H", 0.5, 0.3333, 0.2673], ["H", 0.6667, 0.6667, 0.2673], ["H", 0.8333, 0.0, 0.2673], ["H", 0.6667, 0.1667, 0.2673], ["H", 0.8333, 0.5, 0.2673], ["H", 0.0, 0.8333, 0.2673], ["H", 0.0, 0.3333, 0.2673], ["O", 0.652, 0.2285, 0.7951], ["Al", 0.0844, 0.2797, 0.6964], ["Al", 0.7658, 0.7414, 0.8583], ["Hf", 0.7678, 0.4086, 0.7682], ["Al", 0.6684, 0.6647, 0.6777], ["O", 0.495, 0.9865, 0.6604], ["O", 0.1091, 0.4028, 0.8262], ["O", 0.0937, 0.1555, 0.8511], ["O", 0.4232, 0.8719, 0.8718], ["O", 0.0428, 0.6653, 0.7216], ["O", 0.1724, 0.3338, 0.6607], ["Al", 0.6717, 0.3919, 0.6962], ["O", 0.5177, 0.3581, 0.9102], ["O", 0.197, 0.9759, 0.8692], ["Hf", 0.8762, 0.0628, 0.8561], ["Al", 0.2517, 0.1493, 0.85], ["Al", 0.5725, 0.0482, 0.7797], ["O", 0.4887, 0.2577, 0.7026], ["O", 0.1824, 0.6349, 0.7697], ["Hf", 0.7711, 0.9391, 0.7334], ["O", 0.2898, 0.1822, 0.7621], ["O", 0.4727, 0.7784, 0.9201], ["O", 0.6235, 0.7513, 0.7092], ["O", 0.3022, 0.592, 0.856], ["O", 0.6753, 0.9665, 0.7722], ["Al", 0.6112, 0.5961, 0.7372], ["O", 0.5024, 0.4933, 0.6619], ["O", 0.1756, 0.3448, 0.9636], ["O", 0.2904, 0.4951, 0.9074], ["O", 0.4696, 0.0729, 0.7511], ["O", 0.3463, 0.6832, 0.6599], ["Hf", 0.3226, 0.9263, 0.8406], ["O", 0.4278, 0.462, 0.7234], ["Al", 0.0232, 0.8397, 0.8794], ["O", 0.4765, 0.7027, 0.804], ["O", 0.6989, 0.9595, 0.8876], ["O", 0.9482, 0.3642, 0.7693], ["O", 0.8946, 0.8953, 0.8808], ["O", 0.6374, 0.0164, 0.7077], ["O", 0.6637, 0.1681, 0.911], ["Al", 0.5906, 0.0462, 0.8783], ["O", 0.4733, 0.4816, 0.9627], ["Hf", 0.4373, 0.0377, 0.7068], ["Al", 0.3458, 0.6885, 0.8901], ["Al", 0.6507, 0.8164, 0.9155], ["O", 0.8603, 0.4229, 0.8206], ["O", 0.1568, 0.7135, 0.8269], ["O", 0.8082, 0.1666, 0.9629], ["Al", 0.3232, 0.0475, 0.7799], ["O", 0.917, 0.1685, 0.7156], ["O", 0.857, 0.6789, 0.9637], ["Hf", 0.1604, 0.649, 0.6903], ["Al", 0.028, 0.5974, 0.9242], ["O", 0.2616, 0.4381, 0.7734], ["O", 0.2284, 0.9899, 0.709], ["Al", 0.1595, 0.9934, 0.6733], ["O", 0.6886, 0.3431, 0.66], ["O", 0.0187, 0.9854, 0.9624], ["O", 0.4885, 0.985, 0.9622], ["O", 0.3633, 0.8168, 0.7069], ["Al", 0.6558, 0.8112, 0.7951], ["Hf", 0.2721, 0.6018, 0.8092], ["Al", 0.0139, 0.83, 0.95], ["Al", 0.843, 0.2882, 0.894], ["O", 0.7004, 0.7465, 0.7625], ["O", 0.9189, 0.6192, 0.7818], ["O", 0.5056, 0.1217, 0.8535], ["O", 0.1648, 0.8362, 0.6591], ["O", 0.8383, 0.1877, 0.6607], ["O", 0.6403, 0.81, 0.6576], ["O", 0.6394, 0.3079, 0.9637], ["Al", 0.5366, 0.4461, 0.8771], ["O", 0.216, 0.7029, 0.9143], ["O", 0.3134, 0.1603, 0.6588], ["O", 0.2947, 0.0879, 0.8175], ["O", 0.5874, 0.4444, 0.7645], ["O", 0.9603, 0.962, 0.736], ["O", 0.6405, 0.4297, 0.8486], ["Al", 0.6664, 0.2858, 0.8375], ["O", 0.6825, 0.8294, 0.9568], ["O", 0.7043, 0.5624, 0.7078], ["O", 0.1598, 0.9092, 0.7648], ["O", 0.1964, 0.2124, 0.7094], ["Al", 0.4924, 0.3306, 0.947], ["O", 0.9811, 0.2454, 0.8879], ["Al", 0.3732, 0.3282, 0.6905], ["O", 0.7572, 0.201, 0.8589], ["Al", 0.5086, 0.8332, 0.6814], ["O", 0.4105, 0.9435, 0.7995], ["O", 0.7529, 0.846, 0.8293], ["O", 0.9152, 0.7079, 0.8501], ["Al", 0.0816, 0.7235, 0.7588], ["O", 0.0096, 0.7577, 0.9143], ["Al", 0.1482, 0.052, 0.7373], ["Al", 0.3153, 0.4928, 0.9462], ["O", 0.0195, 0.5205, 0.6594], ["O", 0.8172, 0.6828, 0.6576], ["Al", 0.3439, 0.804, 0.9438], ["O", 0.1824, 0.8317, 0.9638], ["O", 0.6247, 0.6506, 0.8856], ["O", 0.0111, 0.9986, 0.6594], ["O", 0.8683, 0.1307, 0.8152], ["Al", 0.7851, 0.193, 0.6979], ["Al", 0.3764, 0.3702, 0.7588], ["Al", 0.6504, 0.1527, 0.9495], ["O", 0.3519, 0.3355, 0.8619], ["Al", 0.128, 0.4619, 0.7529], ["O", 0.3268, 0.6512, 0.9657], ["Al", 0.9621, 0.6173, 0.8225], ["Al", 0.9395, 0.3112, 0.8082], ["O", 0.0087, 0.5217, 0.9609], ["Hf", 0.1809, 0.3727, 0.8685], ["O", 0.1347, 0.4574, 0.7129], ["O", 0.3485, 0.1775, 0.9632], ["O", 0.7579, 0.3251, 0.7214], ["O", 0.9232, 0.4688, 0.8985]]}, "definitions": "The barrier for holes is the channel's valence edge less the insulator's, and that for electrons is the insulator's conduction edge less the channel's. By our own rule, the glass's valence edge passes over one filled level for every 20 anions, which in oxides usually puts it 0.2 to 0.7 eV under the highest, and with nitrogen can put it further. Its conduction edge passes over up to as many empty levels that are spread over fewer than ten atoms.", "run_times": ["r²SCAN and HSE06 on the channel's crystal (8 atoms): 8 s on 16 vCPUs (Intel Xeon).", "melt, quench and vibrations of the glass with PET-MAD, 6 runs (117 atoms): 940 to 1,363 s each on 4 vCPUs (Intel Xeon).", "r²SCAN relaxation of the glass in the DFT code, 6 runs (117 atoms): 84 to 136 s each on 16 vCPUs (AMD EPYC).", "levels of the glass in the DFT code, once with HSE06 and twice with dielectric-dependent PBE0, 6 runs (117 atoms): 218 to 411 s each on 16 vCPUs (AMD EPYC).", "melt and quench of the insulator on the channel with PET-MAD, 10 runs (284 atoms): 934 to 4,664 s each on 16 vCPUs (AMD EPYC, Intel Xeon).", "r²SCAN relaxation of the stack in the DFT code, 10 runs (380 atoms): 167 to 525 s each on 16 vCPUs (AMD EPYC)."]}